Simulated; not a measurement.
{"material": "Pm-3m TaIr₃(110) on Fm-3m Co₂MnSi(110)", "family": "joints between two conductors", "design": {"substrate": "Co2MnSi", "film": "TaIr3", "fit": 1}, "method": "One abrupt interface between two stoichiometric slabs in vacuum, at 0 K, with the film strained to the substrate. Indices are on the axes of each space group's standard setting. Each crystal was relaxed beforehand in r²SCAN+rVV10 in VASP. The learned potential PET-MAD ranked its faces and endings, and with D3 chose the arrangement, and but for magnetic metals and some other magnets set the film's thinning and inner displacements and each slab's far face, which DFT holds as they are. r²SCAN+rVV10 in our DFT code (PAW, 480 eV, dipole correction) relaxed up to 6 Å on each side of the interface, and the same atoms of each slab alone, for up to three pairs of endings. The values are those of the pair with the highest work of separation less the cost of its two cuts, which is the potential's less what the bare slabs gain in DFT.", "check_against_measurements": {"summary": "The works were compared with published values for 30 pairs. The 6 pairs of solid elements, whose values rest on estimated surface energies, were 0.27 J/m² off (root mean square), but the 24 of a metal on a carbide, nitride or boride, mostly measured as liquid drops and then raised by 28% (the median by which the solid metals' calculated surface energies exceed their liquids' measured surface tensions), were 1.3 J/m² too high on average, and their differences hardly beat predicting none (1.15 against 1.26 J/m²). The work functions of 41 faces, nearly all of elements, were 0.31 eV off, and 0.11 eV too low on average. Works between other compounds, and the distance, are unchecked. About a fifth of the library was added after this comparison: most of its magnets, ordered alloys and semimetals, every crystal of over 24 atoms, and those with Pr, Nd or a noble gas.", "properties": {"work of separation": {"bar": "missed, with an error in a change of 1.18 J/m², against a bar of 0.45 and 1.44 for predicting no change", "least_change_taken_as_resolved": "1.45 J/m²"}, "contact potential": {"bar": "missed, with an error in a change of 0.41 eV, against a bar of 0.30 and 0.82 for predicting no change", "least_change_taken_as_resolved": "0.45 eV"}}}, "warnings": ["Nothing tests how far the two crystals would react in time, or whether this interface could be grown. Other faces, endings or oxygen contents can give very different values."], "substrate": {"formula": "Co2MnSi", "space_group": "Fm-3m", "lattice_lengths_A": [5.573, 5.573, 5.573], "face": "(110)", "cells_in_the_ending": 1, "outer_planes_before_relaxing": "Co₂MnSi, Co₂MnSi at 2.0 Å", "on_the_relaxed_bare_face": "each element's outermost atom lies at a depth of 0.0 Å for Mn, 0.1 Å for Co and 0.2 Å for Si", "bare_work_function_eV": 4.79}, "film": {"formula": "TaIr3", "space_group": "Pm-3m", "lattice_lengths_A": [3.886, 3.886, 3.886], "face": "(110)", "cells_in_the_ending": 1, "outer_planes_before_relaxing": "Ir₂, TaIr at 1.4 Å, Ir₂ at 2.7 Å", "on_the_relaxed_bare_face": "each element's outermost atom lies at a depth of 0.0 Å for Ir and 1.2 Å for Ta", "note": "The lattice lengths are the unstrained crystal's, and the bare levels the strained film's.", "bare_work_function_eV": 4.55}, "fit": "1 cell of TaIr₃(110) on 1 of Co₂MnSi(110), with [001] along [1-10], in 22.0 Å² and 44 atoms; the film is strained by +1.4% and +1.4% in the plane and −0.4% along its normal", "values": {"work_of_separation_J_per_m2": 5.21, "shortest_distance_across_A": 2.44, "contact_potential_eV": -0.24}, "standard_errors": {}, "definitions": {"work_of_separation_J_per_m2": "The energy to part the interface into two relaxed slabs, with the film still strained.", "shortest_distance_across_A": "The shortest distance between an atom of the substrate and one of the film.", "contact_potential_eV": "The film's work function less the substrate's, on the bare faces that join."}, "search": ["the learned potential PET-MAD, with D3's dispersion, relaxed 32 placings of 2 pairs of endings, and has a work of separation of 5.33 J/m² for this one", "Co₂MnSi ends, before relaxing and in one cell of its face, in Co₂MnSi, Co₂MnSi at 2.0 Å", "TaIr₃ ends, before relaxing and in one cell of its face, in Ir₂, TaIr at 1.4 Å, Ir₂ at 2.7 Å", "the potential has no spin, and was given Ni in place of Co", "in the search, ferromagnetic Co₂MnSi kept its bulk's structure throughout"], "other_endings": ["in the same DFT with TaIr₃ ending in TaIr, Ir₂ at 1.4 Å, TaIr at 2.7 Å, which ranks 1.22 J/m² behind: contact potential −0.70 eV and work of separation 3.99 J/m², with a bare work function of 4.09 eV for TaIr₃ and Ir–Si nearest across (its joined cell's furthest atom, of Co, moved 0.24 Å)"], "bonding": "shortest distance across 2.44 Å (Ir–Si, the film's atom first); contacts within 1.17 times their covalent radii and 0.7 Å of both atoms' shortest: Ir–Si 9.1 per nm² at 2.44 Å, Ir–Mn 9.1 per nm² at 2.45 Å, Ir–Co 18.2 per nm² at 2.74 Å, Ta–Co 9.1 per nm² at 3.35 Å", "structure": {"cell_A": [[3.941, 0.0, 0.0], [0.0, 5.573, 0.0], [0.0, 0.0, 38.4]], "symbols": "Co Co Mn Si Co Co Mn Si Co Co Mn Si Co Co Mn Si Co Co Mn Si Co Co Mn Si Ta Ir Ir Ir Ta Ir Ir Ir Ta Ir Ir Ir Ta Ir Ir Ir Ta Ir Ir Ir", "substrate_atoms": 24, "positions_from_the_learned_potential_A": [[0.0, 4.18, 7.24], [0.0, 1.39, 7.24], [1.97, 2.79, 7.24], [1.97, 0.0, 7.24], [1.97, 1.39, 9.21], [1.97, 4.18, 9.21], [0.0, 0.0, 9.21], [0.0, 2.79, 9.21], [0.0, 4.18, 11.19], [0.0, 1.39, 11.19], [1.97, 2.79, 11.19], [1.97, 0.0, 11.19], [1.97, 1.39, 13.16], [1.97, 4.18, 13.16], [0.0, 0.0, 13.16], [0.0, 2.79, 13.16], [0.0, 4.18, 15.13], [0.0, 1.39, 15.13], [1.97, 2.79, 15.13], [1.97, 0.0, 15.13], [1.97, 1.39, 17.1], [1.97, 4.18, 17.1], [0.0, 0.0, 17.1], [0.0, 2.79, 17.1], [1.97, 0.0, 31.12], [1.97, 2.78, 31.16], [0.0, 4.2, 30.01], [0.0, 1.37, 30.01], [1.97, 2.79, 28.57], [1.97, 0.0, 28.56], [0.0, 1.4, 27.2], [0.0, 4.18, 27.2], [1.97, 0.0, 25.82], [1.97, 2.79, 25.82], [0.0, 4.18, 24.45], [0.0, 1.4, 24.46], [1.97, 2.79, 23.06], [1.97, 0.0, 23.07], [0.0, 1.39, 21.74], [0.0, 4.19, 21.74], [1.97, 0.0, 20.28], [1.97, 2.79, 20.38], [0.0, 4.16, 19.04], [0.0, 1.42, 19.05]], "relaxed_positions_A": [[0.0, 4.18, 7.24], [0.0, 1.39, 7.24], [1.97, 2.79, 7.24], [1.97, 0.0, 7.24], [1.97, 1.39, 9.21], [1.97, 4.18, 9.21], [0.0, 0.0, 9.21], [0.0, 2.79, 9.21], [0.0, 4.18, 11.19], [0.0, 1.39, 11.19], [1.97, 2.79, 11.19], [1.97, 0.0, 11.19], [1.97, 1.39, 13.17], [1.97, 4.18, 13.17], [0.0, 0.0, 13.14], [0.0, 2.79, 13.14], [0.0, 4.19, 15.09], [0.0, 1.39, 15.09], [1.97, 2.79, 15.16], [1.97, 0.0, 15.16], [1.97, 1.38, 17.11], [1.97, 4.2, 17.11], [0.0, 0.0, 17.04], [0.0, 2.79, 16.98], [1.97, 0.0, 31.04], [1.97, 2.78, 31.08], [-0.0, 4.2, 29.93], [0.0, 1.37, 29.93], [1.97, 2.79, 28.49], [1.97, -0.0, 28.48], [0.0, 1.4, 27.12], [0.0, 4.18, 27.12], [1.97, -0.0, 25.74], [1.97, 2.79, 25.74], [0.0, 4.18, 24.37], [0.0, 1.39, 24.38], [1.97, 2.79, 22.97], [1.97, 0.0, 23.02], [0.0, 1.38, 21.68], [0.0, 4.19, 21.67], [1.97, 0.0, 20.16], [1.97, 2.79, 20.34], [0.0, 4.13, 19.01], [0.0, 1.45, 19.01]], "largest_force_eV_per_A": 0.054}, "run_times": ["structure search with the learned potential PET-MAD and D3 (44 atoms): 111 s on 16 vCPUs (AMD EPYC).", "r²SCAN+rVV10 relaxation of a slab in our DFT code, 5 runs (20 to 44 atoms): 30 to 1,065 s each on 16 vCPUs (AMD EPYC).", "r²SCAN+rVV10 single point of a slab in our DFT code, 5 runs (20 to 44 atoms): 18 to 247 s each on 16 vCPUs (AMD EPYC, Intel Xeon)."]}